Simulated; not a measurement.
{"formula": "CaMgSi2O6", "space_group": "C2/c", "property": "the elastic constants, and the bulk, shear and Young's moduli", "method": {"name": "small strains, starting from the crystal as relaxed in LAK", "program": "VASP 6.6.1", "run_in": "LAK", "as_run": ["VASP strained the relaxed crystal, in LAK."], "by_quantity": ["bulk modulus: LAK, Hill's mean"], "in_general": "The cell is strained slightly along each independent direction, its atoms are relaxed, and the elastic constants are read from the stresses, in the ground state's own method and magnetic order. The moduli are Hill's means for a dense polycrystal at 0 K. They say how a perfect crystal gives at first, and nothing of when it yields or breaks. Our DFT code, VASP or ABINIT gives the forces and stresses, and our own scripts fit the constants to them. Outside our DFT code they also relax the atoms, and they correct VASP's stress for its cutoff."}, "notes": ["VASP strained the relaxed crystal, in LAK."], "structure": {"cell": {"a": 9.77, "b": 8.917, "c": 5.263, "beta": 105.84}, "sites": [["Ca", "4e", 0, 0.1985, 0.25], ["Mg", "4e", 0, 0.5917, 0.25], ["Si", "8f", 0.2139, 0.0933, 0.7705], ["O", "8f", 0.1159, 0.4127, 0.1418], ["O", "8f", 0.138, 0.2495, 0.6805], ["O", "8f", 0.1498, 0.0182, 0.0054]], "relaxed_in": "LAK", "starting_structure": "a measured one from the Crystallography Open Database"}, "values": {"bulk_modulus_in_GPa": 121, "shear_modulus_in_GPa": 77, "Young's_modulus_in_GPa": 190}, "notes_on_the_results": {"notes": ["Elastic constants in GPa (atoms relaxed under strains of about 1%, x along a and y in the plane of a and b): C₁₁ = 224, C₁₂ = 78.1, C₁₃ = 60.4, C₂₂ = 192, C₂₃ = 67.4, C₃₃ = 290, C₄₄ = 86.8, C₅₅ = 60.7, C₆₆ = 79.6, C₁₅ = 21.3, C₂₅ = 11.2, C₃₅ = 22.9, C₄₆ = 5.7.", "A polycrystal, by Hill's mean: bulk modulus 121 GPa, shear modulus 76.5 GPa, Young's modulus 190 GPa, Poisson's ratio 0.24."]}, "run_times": {"this_calculation": ["The learned potential PET-OMat, finite-difference Hessian to precondition DFT's relaxation, 9 runs (20 atoms): 12 to 16 s each on 4 vCPUs (AMD EPYC), summing to 2.1 min.", "VASP, LAK relaxation in a fixed cell for the elastic constants, 9 runs (20 atoms, 90 k-points): from 3.7 min (3 steps) to 10 min (4 steps) on 16 vCPUs, summing to 65 min.", "Together these used 18 vCPU-hours."]}}